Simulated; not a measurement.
{"material": "amorphous Sc₀.₆Zr₀.₄O₁.₄₆N₀.₁₆ on GaN", "family": "amorphous insulators on GaN and silicon carbide", "design": {"channel": "GaN", "host": "Sc", "guest": "Zr", "share": 0.4, "nitrogen": 0.1}, "what": "one cell of amorphous Sc₀.₆Zr₀.₄O₁.₄₆N₀.₁₆", "formula": "Sc24Zr16N6O59", "method": "Quenched from the melt with the learned potential PET-MAD, which also gave the vibrations, and relaxed with its cell in r²SCAN (our DFT code). The gap with vibrations is from one snapshot, so its difference from the gap at rest is noisy. A gap is at Γ. It passes over one filled level for every 20 anions, and up to as many empty ones that are spread over fewer than ten atoms. The optical permittivity is from r²SCAN in VASP.", "check_against_measurements": {"summary": "Barriers for holes were compared with 18 photoemission values from three groups, mostly of simple oxides on GaN. A change of insulator within one group's values was 0.63 eV off, against 1.03 eV for predicting no change, but among the metal oxides alone it was hardly better than predicting no change. Barriers for electrons failed the same check (1.6 eV off, no better than no change), and oxynitrides, the interface's own dipole and the other properties are unchecked.", "properties": {"barrier for holes": {"bar": "missed, with an error in a change of 0.63 eV, where 0.5 was allowed and predicting no change gives 1.03", "least_change_taken_as_resolved": "0.65 eV"}}, "failed": {"barrier for electrons": "an error in a change of 1.63 eV, against a bar of 0.50 and 1.60 for predicting no change"}}, "known_limit": "Against 12 measured cases on GaN and SiC, ten of this method's conduction edges were within about 0.8 eV, as often high as low. MgO's was about 3 eV too low, and that of an oxide of Al and Ti 1.5 eV too high. So a change in the barrier for electrons between insulators was no better than predicting none.", "caveats": ["By our own rule, a cell is partly crystallised if its cations' strongest Bragg peak is over half a perfect crystal's. Glassy ones have 0.15 to 0.4 of it, and some lie between.", "The hybrid's gaps of these glasses can miss those of real films by about 2 eV either way. Silica's is 9.9 eV against a measured 8.9 (Afanas'ev and Stesmans, 2000), and MgO's barriers on GaN are 2.3 eV for holes and 0.1 for electrons, against a measured 1.2 and 2.8 (Supardan and colleagues, 2019)."], "quench_ps": 14.1, "partly_crystallised": false, "density_g_cm3": 4.315, "optical_permittivity_zz": 4.623, "gap_ev": {"r2scan": 3.446, "hse06": 4.237, "dielectric_dependent_pbe0": 4.702, "dielectric_dependent_pbe0_with_vibrations": 4.489}, "cations": {"Sc": {"anions_around": 5.75, "median_bond_angstrom": 2.109}, "Zr": {"anions_around": 6.188, "median_bond_angstrom": 2.135}}, "largest_force_left_ev_angstrom": 0.055, "structure_from_learned_potential": {"lattice_angstrom": [[11.094, 0.0, 0.0], [0.0, 11.094, 0.0], [0.0, 0.0, 11.094]], "sites_fractional": [["O", 0.8407, 0.4399, 0.2845], ["O", 0.6864, 0.0774, 0.978], ["O", 0.1601, 0.7711, 0.1184], ["O", 0.2936, 0.5958, 0.695], ["O", 0.823, 0.0472, 0.7929], ["O", 0.5269, 0.7036, 0.6888], ["Sc", 0.4977, 0.3236, 0.4267], ["Sc", 0.5567, 0.5333, 0.6077], ["Zr", 0.5682, 0.7367, 0.0593], ["Sc", 0.5198, 0.0499, 0.387], ["Sc", 0.2019, 0.5889, 0.0054], ["Sc", 0.5519, 0.205, 0.8596], ["Sc", 0.6967, 0.5464, 0.3478], ["N", 0.5603, 0.1664, 0.522], ["O", 0.7207, 0.9418, 0.3203], ["O", 0.4237, 0.3505, 0.0856], ["Sc", 0.2132, 0.1986, 0.3676], ["N", 0.5081, 0.8979, 0.1737], ["O", 0.0397, 0.3185, 0.2224], ["Zr", 0.6692, 0.0216, 0.1636], ["O", 0.0921, 0.891, 0.7738], ["O", 0.5621, 0.4259, 0.265], ["Zr", 0.8143, 0.7877, 0.2519], ["Sc", 0.6799, 0.0801, 0.6409], ["O", 0.7513, 0.2055, 0.2114], ["O", 0.9641, 0.0926, 0.2582], ["O", 0.0492, 0.9846, 0.0608], ["O", 0.7312, 0.4939, 0.6791], ["O", 0.2586, 0.4538, 0.8934], ["Zr", 0.0396, 0.2571, 0.6153], ["Zr", 0.8856, 0.2678, 0.3263], ["Sc", 0.8079, 0.2079, 0.8831], ["O", 0.9266, 0.2559, 0.0039], ["Zr", 0.2788, 0.923, 0.5014], ["O", 0.2114, 0.5266, 0.173], ["O", 0.7183, 0.8929, 0.6785], ["N", 0.6618, 0.3269, 0.9629], ["O", 0.9133, 0.8832, 0.5317], ["Sc", 0.2175, 0.68, 0.2774], ["O", 0.5411, 0.8445, 0.9012], ["O", 0.8245, 0.6781, 0.3933], ["N", 0.3226, 0.9915, 0.6703], ["Zr", 0.9306, 0.9223, 0.7047], ["Sc", 0.925, 0.5078, 0.6789], ["O", 0.3895, 0.2681, 0.7815], ["Zr", 0.2904, 0.416, 0.7021], ["O", 0.5481, 0.0467, 0.7634], ["Sc", 0.9933, 0.7259, 0.4676], ["O", 0.3316, 0.3348, 0.3408], ["O", 0.6407, 0.6873, 0.2291], ["Sc", 0.6059, 0.7981, 0.5731], ["O", 0.3496, 0.0962, 0.4384], ["O", 0.6863, 0.2388, 0.733], ["Zr", 0.1372, 0.8641, 0.9511], ["O", 0.9887, 0.6686, 0.6446], ["O", 0.1375, 0.0087, 0.4136], ["O", 0.0986, 0.4201, 0.7154], ["N", 0.6999, 0.6368, 0.9615], ["O", 0.9242, 0.2857, 0.7636], ["O", 0.2789, 0.8564, 0.3096], ["Sc", 0.4898, 0.7664, 0.3221], ["O", 0.9007, 0.6642, 0.1436], ["O", 0.9165, 0.3897, 0.5411], ["O", 0.2851, 0.9591, 0.9882], ["O", 0.3856, 0.6252, 0.3049], ["O", 0.7387, 0.8647, 0.0753], ["Sc", 0.3741, 0.46, 0.2217], ["Sc", 0.1604, 0.7215, 0.7098], ["Sc", 0.4214, 0.652, 0.8251], ["Zr", 0.6006, 0.2989, 0.1402], ["O", 0.8166, 0.1719, 0.4863], ["O", 0.881, 0.5032, 0.8575], ["Sc", 0.9581, 0.0368, 0.4459], ["Zr", 0.7143, 0.917, 0.8836], ["O", 0.1726, 0.7798, 0.5341], ["Sc", 0.7515, 0.3242, 0.5842], ["O", 0.9824, 0.8487, 0.3093], ["Sc", 0.3213, 0.2895, 0.9559], ["O", 0.8734, 0.8203, 0.8693], ["O", 0.4164, 0.6445, 0.015], ["O", 0.5891, 0.6565, 0.4631], ["Sc", 0.0326, 0.3742, 0.8986], ["Zr", 0.1225, 0.9364, 0.2346], ["O", 0.4252, 0.4101, 0.5689], ["Sc", 0.3875, 0.0393, 0.1273], ["N", 0.5243, 0.1414, 0.2207], ["O", 0.072, 0.6075, 0.3515], ["O", 0.5111, 0.4922, 0.7902], ["O", 0.4769, 0.8834, 0.4688], ["O", 0.4282, 0.1246, 0.9663], ["O", 0.2964, 0.7895, 0.8342], ["Zr", 0.3945, 0.9537, 0.8371], ["O", 0.0323, 0.5066, 0.0272], ["O", 0.0441, 0.2244, 0.4353], ["O", 0.0037, 0.0773, 0.6275], ["Sc", 0.3847, 0.1556, 0.6214], ["Zr", 0.6808, 0.4844, 0.8645], ["Sc", 0.0058, 0.5056, 0.212], ["O", 0.2273, 0.2605, 0.5959], ["O", 0.0866, 0.6882, 0.8963], ["O", 0.6474, 0.4197, 0.4763], ["Zr", 0.8941, 0.6539, 0.9636], ["O", 0.2181, 0.1056, 0.2], ["O", 0.1532, 0.2436, 0.9698], ["Zr", 0.0484, 0.1736, 0.1051]]}, "structure_after_r2scan": {"lattice_angstrom": [[10.911, 0.083, -0.062], [0.083, 11.139, 0.006], [-0.062, 0.006, 11.293]], "sites_fractional": [["O", 0.8444, 0.4364, 0.2879], ["O", 0.6878, 0.0727, 0.9769], ["O", 0.1605, 0.7807, 0.1203], ["O", 0.2911, 0.6009, 0.7118], ["O", 0.8244, 0.039, 0.7994], ["O", 0.5274, 0.7125, 0.6764], ["Sc", 0.4882, 0.3335, 0.4344], ["Sc", 0.5557, 0.5424, 0.6059], ["Zr", 0.5642, 0.7326, 0.058], ["Sc", 0.5233, 0.0623, 0.3908], ["Sc", 0.2089, 0.586, 0.0], ["Sc", 0.5578, 0.2012, 0.8636], ["Sc", 0.6944, 0.5453, 0.3455], ["N", 0.565, 0.1785, 0.5274], ["O", 0.7153, 0.9364, 0.3139], ["O", 0.4191, 0.3469, 0.0889], ["Sc", 0.2071, 0.1999, 0.36], ["N", 0.5036, 0.8906, 0.1599], ["O", 0.0528, 0.3135, 0.2271], ["Zr", 0.6687, 0.0192, 0.1606], ["O", 0.0867, 0.8936, 0.7778], ["O", 0.5619, 0.4213, 0.2653], ["Zr", 0.8137, 0.782, 0.2488], ["Sc", 0.6797, 0.08, 0.6502], ["O", 0.7531, 0.1992, 0.2048], ["O", 0.9703, 0.0909, 0.2612], ["O", 0.0409, 0.9866, 0.0633], ["O", 0.7265, 0.4925, 0.6786], ["O", 0.2432, 0.4397, 0.8971], ["Zr", 0.0433, 0.2559, 0.623], ["Zr", 0.8881, 0.262, 0.3214], ["Sc", 0.8185, 0.2015, 0.887], ["O", 0.9262, 0.2624, 0.0133], ["Zr", 0.2809, 0.9261, 0.5002], ["O", 0.2109, 0.5308, 0.1682], ["O", 0.7184, 0.8942, 0.6783], ["N", 0.659, 0.3252, 0.9641], ["O", 0.9078, 0.883, 0.5262], ["Sc", 0.2187, 0.6826, 0.271], ["O", 0.5385, 0.8407, 0.8947], ["O", 0.8259, 0.6752, 0.39], ["N", 0.3206, 0.9927, 0.6685], ["Zr", 0.9254, 0.9178, 0.6996], ["Sc", 0.9222, 0.5132, 0.6802], ["O", 0.3972, 0.2731, 0.7858], ["Zr", 0.2923, 0.4203, 0.7099], ["O", 0.5416, 0.0532, 0.7579], ["Sc", 0.9953, 0.7265, 0.4664], ["O", 0.3264, 0.3377, 0.3413], ["O", 0.6398, 0.6837, 0.2245], ["Sc", 0.6139, 0.8014, 0.5623], ["O", 0.3501, 0.1037, 0.4437], ["O", 0.6998, 0.2383, 0.737], ["Zr", 0.1307, 0.8667, 0.9535], ["O", 0.9846, 0.6759, 0.6439], ["O", 0.1373, 0.0089, 0.4128], ["O", 0.0948, 0.4277, 0.7148], ["N", 0.6979, 0.6323, 0.9582], ["O", 0.9531, 0.2609, 0.7831], ["O", 0.2823, 0.8536, 0.3142], ["Sc", 0.4877, 0.7739, 0.3153], ["O", 0.9015, 0.6602, 0.1424], ["O", 0.9115, 0.381, 0.561], ["O", 0.2758, 0.9676, 0.9827], ["O", 0.3915, 0.6272, 0.2929], ["O", 0.7377, 0.8595, 0.0741], ["Sc", 0.373, 0.4578, 0.2213], ["Sc", 0.1593, 0.7284, 0.7128], ["Sc", 0.4315, 0.6681, 0.8198], ["Zr", 0.6004, 0.2959, 0.1412], ["O", 0.8124, 0.1764, 0.468], ["O", 0.8813, 0.4967, 0.8551], ["Sc", 0.9556, 0.038, 0.4484], ["Zr", 0.7175, 0.9102, 0.8881], ["O", 0.1737, 0.7854, 0.5401], ["Sc", 0.7408, 0.321, 0.5782], ["O", 0.9821, 0.8453, 0.3087], ["Sc", 0.324, 0.2826, 0.9564], ["O", 0.8745, 0.8123, 0.8713], ["O", 0.4113, 0.6416, 0.0063], ["O", 0.5896, 0.6606, 0.4573], ["Sc", 0.0433, 0.3723, 0.9003], ["Zr", 0.1182, 0.9375, 0.2358], ["O", 0.4182, 0.4248, 0.5707], ["Sc", 0.3854, 0.0344, 0.1226], ["N", 0.5232, 0.1351, 0.217], ["O", 0.0762, 0.6085, 0.3496], ["O", 0.5075, 0.5016, 0.7868], ["O", 0.4852, 0.8934, 0.4624], ["O", 0.4308, 0.1205, 0.9642], ["O", 0.2952, 0.7967, 0.836], ["Zr", 0.3897, 0.9577, 0.8368], ["O", 0.0312, 0.5056, 0.0279], ["O", 0.0453, 0.2259, 0.4419], ["O", 0.9897, 0.0761, 0.6243], ["Sc", 0.3877, 0.1557, 0.6271], ["Zr", 0.6794, 0.48, 0.8623], ["Sc", 0.0111, 0.5026, 0.2116], ["O", 0.2309, 0.2644, 0.6117], ["O", 0.0892, 0.688, 0.8998], ["O", 0.6413, 0.4273, 0.4757], ["Zr", 0.8971, 0.6458, 0.9645], ["O", 0.2203, 0.1, 0.2013], ["O", 0.1567, 0.2324, 0.9731], ["Zr", 0.0509, 0.1726, 0.1048]]}, "run_times": ["r²SCAN and HSE06 on the channel's crystal in our DFT code (4 atoms): 11 s on 16 vCPUs (Intel Xeon).", "melt, quench and vibrations of the glass with PET-MAD, 6 runs (105 atoms): 2,000 to 2,181 s each on 4 vCPUs (AMD EPYC).", "r²SCAN relaxation of the glass in our DFT code, 6 runs (105 atoms): 146 to 685 s each on 16 vCPUs (AMD EPYC, Intel Xeon).", "levels of the glass in our DFT code, once with HSE06 and twice with dielectric-dependent PBE0, 6 runs (105 atoms): 254 to 1,085 s each on 16 vCPUs (AMD EPYC, Intel Xeon).", "melt and quench of the insulator on the channel with PET-MAD, 10 runs (289 atoms): 941 to 1,762 s each on 16 vCPUs (AMD EPYC, Intel Xeon).", "r²SCAN relaxation of the stack in our DFT code, 10 runs (379 atoms): 388 to 1,444 s each on 16 vCPUs (AMD EPYC, Intel Xeon)."]}